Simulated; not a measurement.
{"formula": "MoSi2", "space_group": "I4/mmm", "property": "dilute substitutional solute", "of": {"solute": "Co"}, "method": {"name": "r²SCAN supercell, relaxed in a fixed cell and corrected for its strain", "program": "dft", "known_error": "In pure non-magnetic metals, plain r²SCAN missed 22 measured heats of solution by 0.13 eV on average and up to 0.5, 32 changes of volume by 0.6 Å³ and up to 3.8, with transition metals' the worst, and 18 bindings with a vacancy by 0.07 eV and up to 0.2, and all three heats at saturation were 0.3 to 0.7 eV too high; no compound was checked."}, "notes": ["One atom of Co took the place of one of Mo or Si in a supercell of 60 atoms that repeats every 10.1 Å, and the atoms were relaxed in the fixed cell. Each of two unlike sites was calculated.", "No site between the atoms was calculated. Each relaxation kept its starting symmetry, so a lower form with less would have been missed. Zero-point motion and the entropy of vibrations are left out."], "values": {"replaces": "Mo", "heat_of_solution_from_its_element_eV": 0.69, "chemical_potential_of_the_replaced_atom_for_that_heat_from_its_element_eV": -1.41, "heat_of_solution_at_saturation_eV": 1.89, "change_of_volume_Å3_per_solute_atom": -3.1, "solute_moment_μB": 1.4}, "structure": {"cell": {"a": 3.202, "c": 7.819}, "sites": [["Mo", "2a", 0, 0, 0], ["Si", "4e", 0, 0, 0.3353]], "relaxed_in": "r²SCAN", "starting_structure": "a measured one from the Crystallography Open Database"}, "ground_state": {"method": "r²SCAN", "program": "dft", "energy_above_hull_meV_per_atom": 0, "magnetic_order": "none"}, "notes_on_the_results": {"notes": ["Its heat of solution on Mo is 0.69 eV, counted from ferromagnetic fcc Co (space group Fm-3m, lower in r²SCAN than its usual form). That is for the growth of the host that favours the solute most, with a chemical potential, counted from the element at 0 K, of −1.41 eV for Mo, in equilibrium with elemental Si. It would be 1.69 eV on Si, in the growth that favours each. So those differences aren't site preferences. In a growth in which the host is poorest in Mo, the Co prefers the site of Mo to that of Si by 1.56 eV. In a growth in which the host is poorest in Si, the Co prefers the site of Si to that of Mo by 0.10 eV. At saturation the heat on Mo is 1.89 eV, with chemical potentials, counted from the elements at 0 K, of −0.71 eV for Co and −0.92 eV for Mo, in equilibrium with solid CoSi₂ from the Materials Project. The higher that is, the less dissolves. r²SCAN puts the magnetic metal Co too low in energy beside many of its compounds, so a heat that is counted from it may be some tenths of an eV too high, above all where the solute loses its moment.", "Relaxing moves the nearest atoms: 10 Si by 0.01 Å inwards on average. By the cell's stress and the host's bulk modulus, each atom of Co would shrink the crystal by 3.1 Å³, or 24% of a mean atom's volume. The Co has a moment of 1.39 μB. A real solute's may fluctuate or be screened, which this calculation can't show, and its size and heat depend on it. The cell has a net moment of 1.79 μB, along the solute's."]}, "run_times": {"this_property": ["Choice of a supercell: 4 s on 16 vCPUs (Intel Xeon).", "r²SCAN single point, 3 runs (3 atoms, 4,000 k-points): 35 to 55 s each on 4 vCPUs (Intel Xeon), summing to 2.4 min.", "r²SCAN single point, 4 runs (60 atoms, spin-polarised): from 22 s (3×3×3 k-mesh) to 3.6 min (200 k-points) on 16 vCPUs (AMD EPYC), summing to 6.6 min.", "r²SCAN relaxation in a fixed cell, 6 runs (60 atoms, 3×3×3 k-mesh): from 14 s (4 steps) to 75 s (spin-polarised, 5 steps) on 16 vCPUs (AMD EPYC), summing to 3.7 min.", "Together these used 2.9 vCPU-hours.", "Its runs, timed or not, include those on the perfect crystal, but not any shared ones behind its elements' energies and its competing phases."]}}